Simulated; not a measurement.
{"formula": "Ag2TaNbO6", "space_group": "P4/mmm", "property": "effective masses", "method": {"name": "r²SCAN without spin–orbit coupling or phonons, as the bare bands' conductivity masses, averaged over each edge's carriers at 300 K", "program": "The DFT code and BoltzTraP2 26.3.1", "known_error": "In our tests against HSE06 with spin–orbit coupling, r²SCAN's mean masses were 8% off for the electrons of 12 semiconductors and 13% off for the holes of nine, which were mostly too light."}, "notes": ["A carrier's mass is the harmonic mean over directions.", "The distance to the next band is the least at one k-point, among the states within 0.1 eV of the edge.", "Values are capped at 50 mₑ. A heavier mass is only rough, and the interpolation's noise can make it far too light.", "The remaining notes are on the crystal's structure and ground state.", "r²SCAN puts Cu's and Ag's filled d levels too high, so such a compound's gap is typically 0.8 to 1.5 eV too narrow, and can close."], "caution": "Some of these results are doubtful; see the notes after them.", "structure": {"cell": {"a": 3.959, "c": 7.919}, "sites": [["Ag", "2g", 0, 0, 0.2511], ["Ta", "1c", 0.5, 0.5, 0], ["Nb", "1d", 0.5, 0.5, 0.5], ["O", "2e", 0, 0.5, 0.5], ["O", "2f", 0, 0.5, 0], ["O", "2h", 0.5, 0.5, 0.2499]], "relaxed_in": "r²SCAN", "starting_structure": "a calculated one from the Materials Project"}, "values": {"electron_mass_mₑ": 0.48, "electron_masses_by_direction_mₑ": {"in the ab plane": 0.32, "along c": "over 50"}, "electron_density_of_states_mass_mₑ": 1.3, "effective_density_of_conduction_states_at_300_K_per_cm3": 3.6e+19, "conduction_bottom_at": "Γ", "distance_to_the_next_conduction_band_eV": 0.27, "hole_mass_mₑ": 1.9, "hole_masses_by_direction_mₑ": {"in the ab plane": 1.9, "along c": 1.9}, "hole_density_of_states_mass_mₑ": 4.1, "effective_density_of_valence_states_at_300_K_per_cm3": 2e+20, "valence_top_at": "X", "distance_to_the_next_valence_band_eV": 0.09}, "ground_state": {"method": "r²SCAN", "program": "dft", "energy_above_hull_meV_per_atom": 31, "magnetic_order": "none"}, "notes_on_the_results": {"notes": ["Electrons, whose edge lies at Γ: 0.32 mₑ in the ab plane and 350 along c, with a harmonic mean of 0.48. Their density-of-states mass, with all bands and valleys, is 1.28 mₑ. At the edge's own wavevector, the next band lies 0.37 eV higher. Among the states within 0.1 eV of the edge, that vertical distance falls to about 0.27 eV.", "HSE06 puts the valence top at M, so the holes' masses may differ from these.", "The remaining notes are on the crystal's structure and ground state.", "Another structure of this formula, one from the Materials Project in space group P2_12_12, lies 21 meV per atom below the crystal."]}, "run_times": {"this_property": ["r²SCAN single point with band energies (10 atoms, 64 k-points, bands at 56 k-points): 10 s on 4 vCPUs (AMD EPYC).", "r²SCAN single point with band energies, 5 runs (10 atoms, 64 k-points): from 6 s (bands at 219 k-points) to 13 s (bands at 320 k-points) on 16 vCPUs (AMD EPYC), summing to 40 s.", "BoltzTraP2, band interpolation and Boltzmann transport (10 atoms, 9 bands, 770 irreducible k-points): 24 s on 4 vCPUs (AMD EPYC).", "Together these used 13 vCPU-minutes."]}}